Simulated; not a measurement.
{"formula": "ThNi2", "space_group": "P6/mmm", "property": "relaxed structure and formation energy", "method": {"name": "r²SCAN", "program": "our DFT code", "known_error": "On alloys and other crystals with few anions or none in our tests, it missed measured formation enthalpies by 0.05 eV per atom and volumes by 1.5% on average. Its competing phases and elements may have used any of our builds. Put on one zero, their energies agreed within 0.13 meV per atom in nine of ten, but about one magnetic run in fifty ended in another state."}, "notes": ["A learned potential took the relaxation's first steps, and DFT finished it. No distortion of lower symmetry was looked for, except any that an order of spins or orbitals brings, so the crystal may be unstable against one.", "The values with spin–orbit coupling rest on a further run, with no atom moved. All the others leave it out. In our tests on ThN and ThTe, the coupling raised the formation energy by 0.01 eV per atom in our DFT code, but by 0.06 and 0.03 in VASP.", "The hull is built from a list of measured and predicted phases of these elements, in the same method. Most of those were relaxed by a learned potential and then loosely by DFT, which in a few left the potential's cell as it was.", "In our tests the cohesive energies of 22 transition metals missed by 0.4 eV per atom on average, and a compound carries its elements' errors in proportion.", "In our tests the cohesive energies of Th to Cm missed by up to 1 eV per atom.", "The states at the Fermi level are averaged over about 0.1 eV.", "The formation energy is relative to fcc Th and ferromagnetic fcc Ni.", "A real form can lie above another if it is made at high pressure or temperature. DFT can also misrank two forms, as r²SCAN puts rutile above anatase, and hcp Co above bcc.", "Thorium has no stable isotope, so this crystal is radioactive."], "caution": "Some of these results are doubtful; see the notes after them.", "structure": {"cell": {"a": 4.073, "c": 3.783}, "sites": [["Th", "1a", 0, 0, 0], ["Ni", "2d", "1/3", "2/3", 0.5]], "relaxed_in": "r²SCAN", "before_relaxation": {"source": "a measured one from the Crystallography Open Database", "space_group": "P6/mmm", "cell": {"a": 3.967, "c": 3.845}, "sites": [["Th", "1a", 0, 0, 0], ["Ni", "2d", "1/3", "2/3", 0.5]]}}, "values": {"formation_energy_eV_per_atom": -0.367, "energy_above_hull_meV_per_atom": 36, "cohesive_energy_eV_per_atom": 5.45, "band_gap_eV": 0.0, "states_at_fermi_level_per_eV_per_atom": 1.08, "unenhanced_sommerfeld_coefficient_mJ_per_K2_per_mol_of_atoms": 2.54, "density_g_per_cm3": 10.68, "volume_Å3_per_atom": 18.11, "magnetic_order": "none", "formation_energy_with_spin_orbit_eV_per_atom": -0.391, "band_gap_with_spin_orbit_eV": 0.0, "states_at_fermi_level_with_spin_orbit_per_eV_per_atom": 1.1, "dimensions_of_bonding": 3, "is_polar": false, "nearest_neighbours_Å": {"Ni–Ni": 2.35, "Th–Ni": 3.02}, "neighbours": {"Th": "12 Ni at 3.02 Å and 2 Th at 3.78 Å", "Ni": "3 Ni at 2.35 Å and 6 Th at 3.02 Å"}, "lowest_mixture_of_other_formulas": [{"formula": "Th3Ni5", "space_group": "P-62m", "share_of_atoms": 0.727, "formation_energy_eV_per_atom": -0.405, "structure_is_by_analogy": true}, {"formula": "Th2Ni7", "space_group": "R-3m", "share_of_atoms": 0.273, "formation_energy_eV_per_atom": -0.376, "structure_is_from": "the Materials Project"}], "energy_above_that_mixture_meV_per_atom": 30}, "measured": ["Measured at an unlisted temperature: a = 3.967 Å and c = 3.845 Å (Palenzona and Cirafici, Journal of the Less-Common Metals 142, 311, 1988; COD 1538951). The relaxed volume is 3.7% larger.", "Measured: volume 17.34 Å³/atom (diffraction).", "Measured: volume 17.47 Å³/atom (diffraction)."], "notes_on_the_results": {"notes": ["In a separate calculation of its elastic constants at 0 K, a strain lowered the structure's energy, so it came out mechanically unstable. These values are for it undistorted.", "The crystal lies 36 meV per atom above another structure of this formula, one built by analogy with a form of ThPt₂, in space group I4/mmm. That structure has a formation energy of −0.403 eV per atom and 17.6 Å³ per atom, and is listed with 6 atoms in its primitive cell. On its own mesh of k-points, that structure's gap is zero in r²SCAN.", "The relaxed crystal is itself among the listed phases, one from the Materials Project, and the Materials Project or the COD lists a sample in its space group.", "No lower state came from starting with parallel or opposed spins."]}, "run_times": {"relaxation_and_ground_state": ["Our DFT code, r²SCAN single point, 13 runs: from 6 s (3 atoms, 810 k-points, light settings) to 19 s (6 atoms, 450 k-points, spin-polarised, light settings) on 4 vCPUs (AMD EPYC), summing to 2.2 min.", "Our DFT code, r²SCAN relaxation (3 atoms, 810 k-points, 6 steps): 10 s on 4 vCPUs (AMD EPYC).", "Our DFT code, r²SCAN relaxation (3 atoms, 4,608 k-points, 5 steps): 11 s on 16 vCPUs (AMD EPYC).", "Our DFT code, r²SCAN single point with band energies (3 atoms, 1,100 k-points, bands at 288 k-points): 10 s on 4 vCPUs (AMD EPYC).", "Our DFT code, r²SCAN single point with density of states (3 atoms, 2,940 k-points): 15 s on 4 vCPUs (AMD EPYC).", "Our DFT code, r²SCAN+SOC single point with density of states (3 atoms, 2,940 k-points): 11 s on 16 vCPUs (AMD EPYC).", "Together these used 17 vCPU-minutes."]}}